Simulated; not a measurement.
{"material": "amorphous Ta₅₂Ti₂₈Nb₂₀ oxide", "family": "optical oxide films and glasses", "design": {"base": "Ta", "second": "Nb", "second_percent": 20, "third": "Ti", "third_percent": 28, "fourth": null, "fourth_percent": 0}, "nominal_atomic_percent": {"Nb": 5.95, "O": 70.24, "Ta": 15.48, "Ti": 8.33}, "method": "One cell of this glass, which learned potentials quenched from the melt and DFT then relaxed. One cell's values scatter about the glass's. Springs kept the hot anions from pairing. So fast a quench leaves more disorder than a real glass has, and the composition may really crystallise or unmix. VASP then calculated the cells in r²SCAN+rVV10 at one k-point, without spin. A cell counts as relaxed if no force is over 0.15 eV/Å. A learned potential proposes how the ions follow a strain or a field, and directions in which it slides are pinned. That can leave one cell's modulus a fifth too high. The moduli are Voigt's averages, an upper bound. Neighbours are counted within 1.32 times the cation's usual distance to its three nearest anions, and their means are over the cations. The mean bond length averages each kind of bond's median. The formation energy is from the elements' crystals and molecules, whose runs had their own cutoff and k-meshes, with no correction. The electrons' responses are plain r²SCAN's. The spectrum is of independent electrons on a finer mesh, with the empty bands raised by HSE06's shift. Tauc's line is fitted where α is 30,000 to 200,000 per cm, and no gap is given where it ends well below the cells' lowest transitions. The index is at 633 nm, from ε∞ in a finite field, with that spectrum's dispersion.", "check_against_measurements": {"summary": "Against measurements on dense films and bulk glasses of oxides and oxynitrides, this method's mean error, and its root-mean-square error in a change, were: density 1% low and 5% (45 cases); Young's modulus 18% low and 21% (29 cases); index 1% high and 3% (34 cases); dielectric constant κ 3% low and 37% (76 cases); Tauc gap 13% low and 23% (31 cases, and 1 with no value). Over amorphous materials of all sorts, they were 1% high and 2% for 50 bond lengths, and 1% high and 13% for 53 coordination numbers. No formation energy or thermal conductivity was compared.", "properties": {"density": {"bar": "met", "least_change_taken_as_resolved": "12%"}, "Young's modulus": {"bar": "missed, with an error in a change of 21% (23% among films), against a bar of 11% and 64% for predicting no change", "least_change_taken_as_resolved": "26%"}, "refractive index": {"bar": "missed, with an error in a change of 4.1% among films, against a bar of 3.5% and 19% for predicting no change", "least_change_taken_as_resolved": "7%"}, "dielectric constant κ": {"bar": "missed, with an error in a change of 37% (45% among films), against a bar of 15% and 90% for predicting no change", "least_change_taken_as_resolved": "57%"}, "Tauc gap": {"bar": "missed, with an error in a change of 23%, against a bar of 9% and 39% for predicting no change", "least_change_taken_as_resolved": "26%"}, "mean bond length": {"bar": "missed, with an error in a change of 2.7% among films, against a bar of 2% and 22% for predicting no change", "least_change_taken_as_resolved": "4%"}, "mean coordination number": {"bar": "missed, with an error in a change of 13% (15% among films), against a bar of 10% and 69% for predicting no change", "least_change_taken_as_resolved": "17%"}}}, "atoms_in_the_cell": {"Nb": 6, "O": 71, "Ta": 16, "Ti": 8}, "density_g_per_cm3": 6.035, "youngs_modulus_gpa": 87.243, "mean_coordination": 5.367, "mean_bond_length_angstrom": 1.941, "formation_energy_ev_per_atom": -3.039, "static_dielectric_constant": 22.01, "refractive_index": 2.184, "tauc_gap_ev": 4.302, "bulk_modulus_gpa": 61.911, "shear_modulus_gpa": 34.479, "electronic_dielectric_constant": 4.539, "hse06_gap_between_levels_at_gamma_ev": 4.372, "failures": [], "structure_from_the_learned_potential": {"cubic_cell_side_angstrom": 11.117, "positions_angstrom": {"Nb": [[11.041, 0.53, 3.393], [8.871, 8.393, 5.105], [10.655, 3.074, 0.767], [2.946, 9.98, 7.933], [8.62, 0.468, 1.23], [3.566, 0.585, 3.763]], "O": [[6.231, 5.29, 0.062], [3.513, 3.075, 10.047], [1.267, 7.395, 10.397], [9.216, 7.519, 6.788], [7.652, 9.085, 3.232], [6.878, 6.466, 7.931], [8.242, 0.539, 10.378], [4.266, 2.297, 3.604], [7.906, 9.007, 9.004], [8.708, 2.547, 1.092], [0.496, 9.887, 3.418], [7.821, 2.875, 7.088], [10.924, 2.907, 2.957], [6.173, 4.414, 4.794], [6.141, 0.13, 4.468], [1.457, 10.134, 0.753], [4.631, 2.802, 6.294], [8.769, 6.218, 10.01], [5.177, 8.852, 4.339], [9.396, 10.26, 5.587], [1.27, 1.011, 9.907], [7.193, 9.064, 6.092], [1.43, 7.772, 1.853], [3.694, 10.925, 5.48], [0.062, 0.993, 5.162], [5.783, 2.412, 8.779], [7.734, 6.906, 4.695], [5.81, 2.325, 0.27], [5.227, 7.606, 9.697], [9.085, 9.829, 0.971], [3.508, 5.194, 4.451], [6.824, 8.064, 0.841], [10.134, 7.579, 0.667], [3.996, 8.167, 1.026], [10.954, 1.971, 7.71], [10.449, 7.306, 8.786], [1.479, 0.148, 7.214], [9.805, 8.025, 3.32], [1.916, 0.919, 2.834], [0.344, 3.883, 5.712], [3.488, 0.817, 8.514], [6.368, 0.274, 7.217], [9.203, 0.515, 3.114], [4.33, 10.568, 2.579], [8.219, 6.235, 2.07], [0.404, 5.961, 3.612], [10.359, 2.67, 10.134], [2.554, 7.819, 4.261], [5.512, 6.439, 2.966], [10.738, 9.669, 7.791], [0.964, 6.175, 7.024], [2.887, 9.459, 9.671], [4.845, 6.892, 6.067], [4.004, 5.597, 8.335], [9.918, 4.446, 7.985], [3.556, 0.782, 0.362], [8.905, 0.667, 7.946], [0.998, 5.038, 9.574], [1.928, 8.633, 7.246], [8.913, 4.568, 4.258], [11.018, 8.172, 5.379], [7.982, 3.471, 9.82], [2.098, 3.469, 7.899], [10.526, 4.925, 0.714], [1.424, 2.832, 0.797], [4.654, 9.156, 7.421], [3.611, 5.777, 11.042], [10.833, 0.949, 1.25], [6.921, 3.976, 2.289], [5.758, 10.983, 9.779], [6.863, 0.165, 1.725]], "Ta": [[2.278, 8.536, 0.303], [10.724, 4.351, 4.109], [7.07, 3.628, 0.44], [5.626, 9.956, 5.89], [1.688, 0.921, 0.61], [7.455, 10.792, 8.939], [4.261, 6.973, 4.331], [4.653, 1.438, 10.062], [9.163, 2.825, 8.5], [10.673, 6.362, 10.485], [8.592, 8.069, 1.722], [0.759, 7.899, 3.576], [5.348, 6.986, 0.288], [10.477, 0.097, 6.847], [2.923, 4.786, 9.651], [7.27, 5.431, 3.54]], "Ti": [[0.592, 4.521, 7.464], [8.465, 7.252, 8.541], [0.178, 7.882, 7.197], [4.555, 3.726, 4.755], [6.169, 10.165, 3.028], [6.149, 2.176, 7.104], [5.185, 6.945, 7.902], [1.689, 1.675, 8.28]]}}, "structure_relaxed_by_dft": {"cubic_cell_side_angstrom": 11.101, "positions_angstrom": {"Nb": [[11.018, 0.543, 3.395], [8.865, 8.387, 5.106], [10.659, 3.076, 0.748], [2.966, 9.976, 7.953], [8.638, 0.461, 1.177], [3.599, 0.558, 3.75]], "O": [[6.185, 5.278, 0.093], [3.588, 3.127, 10.076], [1.24, 7.418, 10.342], [9.199, 7.492, 6.775], [7.66, 9.091, 3.255], [6.827, 6.476, 7.908], [8.246, 0.523, 10.325], [4.273, 2.279, 3.541], [7.876, 8.988, 8.965], [8.718, 2.546, 1.083], [0.492, 9.872, 3.415], [7.809, 2.9, 7.043], [10.931, 2.883, 2.937], [6.155, 4.38, 4.822], [6.052, 0.12, 4.38], [1.463, 10.1, 0.769], [4.554, 2.764, 6.24], [8.727, 6.202, 10.013], [5.183, 8.798, 4.328], [9.417, 10.256, 5.54], [1.269, 0.976, 9.913], [7.207, 9.093, 6.073], [1.421, 7.726, 1.847], [3.684, 10.877, 5.477], [0.101, 1.026, 5.161], [5.773, 2.427, 8.709], [7.711, 6.893, 4.694], [5.864, 2.299, 0.258], [5.209, 7.609, 9.729], [9.106, 9.804, 0.973], [3.474, 5.167, 4.413], [6.797, 8.096, 0.9], [10.122, 7.553, 0.701], [3.991, 8.166, 1.102], [10.939, 1.979, 7.692], [10.394, 7.294, 8.78], [1.479, 0.138, 7.222], [9.794, 8.0, 3.33], [1.934, 0.904, 2.814], [0.375, 3.848, 5.709], [3.478, 0.838, 8.517], [6.341, 0.309, 7.142], [9.193, 0.527, 3.097], [4.293, 10.509, 2.536], [8.212, 6.208, 2.086], [0.407, 5.948, 3.634], [10.348, 2.677, 10.092], [2.559, 7.814, 4.256], [5.511, 6.391, 2.945], [10.7, 9.653, 7.765], [0.965, 6.161, 7.035], [2.923, 9.453, 9.687], [4.796, 6.856, 6.074], [3.938, 5.655, 8.371], [9.896, 4.463, 7.964], [3.574, 0.783, 0.35], [8.886, 0.69, 7.891], [0.961, 5.037, 9.613], [1.938, 8.611, 7.31], [8.917, 4.532, 4.287], [11.024, 8.159, 5.392], [7.965, 3.462, 9.792], [2.085, 3.474, 7.974], [10.49, 4.919, 0.743], [1.453, 2.829, 0.761], [4.678, 9.137, 7.412], [3.551, 5.835, 11.078], [10.822, 0.942, 1.224], [6.93, 3.943, 2.311], [5.759, 10.981, 9.719], [6.873, 0.145, 1.686]], "Ta": [[2.28, 8.503, 0.318], [10.731, 4.326, 4.107], [7.089, 3.641, 0.45], [5.609, 9.946, 5.851], [1.716, 0.904, 0.646], [7.439, 10.78, 8.866], [4.254, 6.944, 4.319], [4.673, 1.474, 10.042], [9.141, 2.828, 8.459], [10.651, 6.359, 10.476], [8.577, 8.048, 1.743], [0.756, 7.893, 3.582], [5.327, 6.986, 0.345], [10.481, 0.114, 6.822], [2.895, 4.808, 9.686], [7.273, 5.394, 3.571]], "Ti": [[0.592, 4.509, 7.455], [8.424, 7.225, 8.527], [0.186, 7.882, 7.215], [4.524, 3.703, 4.708], [6.151, 10.115, 2.946], [6.128, 2.212, 7.029], [5.141, 6.986, 7.909], [1.678, 1.668, 8.301]]}}, "run_times": ["melt and quench on the learned potential PET-MAD-S 1.6 (with VASP's single points, to correct its pressure), 6 runs (101 to 104 atoms): 5,406 to 9,394 s each on 4 vCPUs (AMD EPYC, Intel Xeon).", "r²SCAN+rVV10 relaxation in VASP, 6 runs (101 to 104 atoms): 590 to 2,038 s each on 16 vCPUs (AMD EPYC).", "r²SCAN response to a field in VASP, 4 runs (101 to 104 atoms): 1,660 to 4,119 s each on 16 vCPUs (AMD EPYC, Intel Xeon).", "r²SCAN+rVV10 force constants in VASP, 4 runs (101 to 104 atoms): 730 to 1,019 s each on 16 vCPUs (AMD EPYC, Intel Xeon).", "r²SCAN+rVV10 elastic constants in VASP, 6 runs (101 to 104 atoms): 1,093 to 1,898 s each on 16 vCPUs (AMD EPYC, Intel Xeon).", "HSE06 levels in VASP, 4 runs (101 to 104 atoms): 360 to 467 s each on 16 vCPUs (AMD EPYC, Intel Xeon).", "r²SCAN optical spectrum in VASP, 4 runs (101 to 104 atoms): 734 to 1,361 s each on 16 vCPUs (AMD EPYC, Intel Xeon).", "r²SCAN response to a field in VASP (again, by damped steps, as the Born charges had missed their sum rule) (101 atoms): 5,111 s on 16 vCPUs (AMD EPYC)."]}